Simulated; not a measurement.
{"formula": "AgGaSe2", "space_group": "I-42d", "property": "point defect", "of": {"defect": "Si on Ga's site"}, "method": {"name": "HSE06 supercell at one k-point, with the atoms held where r²SCAN+rVV10 left them after a search in PBEsol, and corrected for its size", "program": "VASP 6.6.1, with our DFT code for the band gap and the permittivities, and pydefect 0.10.1 for the correction"}, "notes": ["Charges from +1 to −1 were calculated, in a supercell of 48 atoms whose images lie 10.9 Å apart. There, at one mean-value k-point, away from Γ, VASP relaxed twelve defect structures with PBEsol, and then, with r²SCAN+rVV10, the best at each charge that the defect held. A relaxation stops, often at its first step in the second functional, once it is predicted to gain under 4 meV more in the first or 8 meV in the second, and that gain is counted. One that runs out of steps may have up to 50 meV left. The size correction (after Kumagai and Oba) uses a static permittivity of 10.4.", "Only the nearest neighbours are listed, so longer bonds may be left out.", "A shallow level's depth isn't the hybrid's own, since the model takes its mass and permittivity from the study in r²SCAN.", "The remaining notes are on the crystal's structure and ground state.", "r²SCAN+rVV10 puts Cu's and Ag's filled d levels too high, so such a compound's gap is typically 0.6 to 1.1 eV too narrow, and can close."], "values": {"host_band_gap_eV": 1.44, "stable_charges": [1, 0], "transition_levels": [{"charges": "+1/0", "above_valence_band_eV": 1.42, "below_conduction_band_eV": 0.01, "kind": "shallow donor"}]}, "structure": {"cell": {"a": 5.989, "c": 10.916}, "sites": [["Ag", "4a", 0, 0, 0], ["Ga", "4b", 0, 0, 0.5], ["Se", "8d", 0.2813, 0.25, 0.125]], "relaxed_in": "r²SCAN+rVV10", "starting_structure": "a calculated one from the Open Quantum Materials Database"}, "ground_state": {"method": "r²SCAN+rVV10", "program": "our DFT code", "energy_above_hull_meV_per_atom": 0, "magnetic_order": "none"}, "notes_on_the_results": {"notes": ["VASP then ran HSE06 on two of the defect's structures and on the perfect cell, with the atoms held. Those are the states that were stable in r²SCAN or might become so, and the hybrid hasn't tested any other charge. The valence-band top is the perfect cell's highest level, moved by r²SCAN's step from its k-point to the true top, and the gap of 1.4 eV is HSE06's by our DFT code.", "As the Fermi level rises through the gap, the defect's charge goes from +1 to 0. (+1/0) is shallow: no deeper state of its electron was found, and a hydrogen-like model with a calculated band mass of 0.12 free-electron masses binds it by roughly 0.015 eV. No negative state was found to be stable in the gap.", "Counting from the valence-band top, the study from r²SCAN+rVV10's energies, in the same gap, has (+1/0) shallow, about 0.015 eV from the conduction-band bottom by a hydrogen-like model.", "At a charge of +1, it has 4 Se at 2.31 Å, where Ga had 4 Se at 2.41 Å.", "The remaining notes are on the crystal's structure and ground state.", "The crystal's relaxation began in space group Cc with 8 atoms in the primitive cell, and ended within 0.03 Å of the higher symmetry of space group I-42d.", "An estimate puts this formula's other structure higher. It rests on a stored DFT result in our DFT code's r²SCAN+rVV10."], "on_the_method": {"known_error": "Twenty donors' levels were 0.13 eV from measured ones on average, but the eight deeper than 0.1 eV were 0.3 off and the worst 1.2."}}, "run_times": {"this_property": ["Our DFT code, r²SCAN single point, 2 runs (8 atoms): 10 s (60 k-points) and 26 s (200 k-points) on 4 vCPUs (AMD EPYC).", "Our DFT code, r²SCAN single point with band energies (8 atoms, 120 k-points, bands at 172 k-points): 15 s on 16 vCPUs (AMD EPYC).", "Our DFT code, r²SCAN single point with band energies, 2 runs (8 atoms): 17 s (5×5×5 k-mesh, bands at 4 k-points) and 19 s (120 k-points, bands at 5 k-points) on 4 vCPUs (AMD EPYC).", "Our DFT code, HSE06 single point with band energies (8 atoms, 75 k-points, bands at 3 k-points): 1.8 min on 16 vCPUs (AMD EPYC).", "Our DFT code, r²SCAN DFPT Γ-point phonons, permittivity and Born charges with their ground state (8 atoms, 120 k-points, further k-points of its own for the field's response): 1.8 min on 16 vCPUs (AMD EPYC).", "pydefect, finite-size charge corrections, 13 runs: 2 to 3 s each on 4 vCPUs, summing to 31 s.", "Its runs, timed or not, include those on the perfect crystal, and the semilocal search for the defect's structures."]}}